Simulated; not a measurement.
{"formula": "Ba2PdAsH", "space_group": "P2_1/m", "property": "orbital make-up of the electronic states", "method": {"name": "r²SCAN+rVV10, with Löwdin's projections of the states", "program": "our DFT code", "known_error": "In our tests on 61 crystals, our DFT code and VASP agreed within 0.05 eV on a centre and 1 point on a share nine times in ten, but another choice of orbitals often changes a share by 10 to 60% of itself, and typically moves a centre by 0.1 eV, or by 0.3 for an early metal's d and 0.7 for a metal's p."}, "notes": ["Our DFT code projects the states on free atoms' orbitals, made orthogonal by Löwdin's method, and our own script averages over energy, so counts and shares are approximate.", "A shell's centre is the mean energy of the middle 80% of its filled states, over all its element's atoms, and its marks are the means around their 10% and 90% points. Its count includes its share of the bonds, so a formally empty shell has one too.", "Energies are from the valence-band top, and states are counted down to −12 eV, or −17 for Ba 5p, As 4s and As 4p. A shell may have gaps between its marks, so its centre is a mean and needn't be a level. Weight in a distant band can pull a mark far out, and the centre too.", "The shares of the highest filled and the lowest empty state are means over any states that are degenerate with them. Those within 0.3 eV can differ, since a flatter band nearby can outweigh that state.", "The rest of the states lies in shells that aren't named, such as most elements' outer s, or in no orbital, as between the atoms. Most metals' empty p shells aren't projected on, so their neighbours' counts and shares take in part of that weight.", "The empty d shell of Ba is projected on for the shares, and not for the counts.", "The d shell of Ba is wide enough to take in part of the neighbours' states, so its weight in the filled states can be too high.", "These states are calculated without spin–orbit coupling, which would split Ba 5p."], "caution": "The crystal's structure or ground state is in some doubt; see the notes after the results.", "structure": {"cell": {"a": 6.792, "b": 4.557, "c": 8.82, "beta": 107.89}, "sites": [["Ba", "2e", 0.2242, 0.25, 0.4149], ["Ba", "2e", 0.2494, 0.25, 0.9551], ["Pd", "2e", 0.5673, 0.25, 0.7644], ["As", "2e", 0.6578, 0.25, 0.2935], ["H", "2e", 0.8332, 0.25, 0.8411]], "relaxed_in": "r²SCAN+rVV10", "starting_structure": "a calculated one from the Alexandria database"}, "values": {"filled_shells": {"Ba 5p": {"electrons_per_atom": 6.0, "centre_eV": -13.93, "lower_mark_eV": -14.3, "upper_mark_eV": -13.5}, "Pd 4d": {"electrons_per_atom": 9.6, "centre_eV": -2.89, "lower_mark_eV": -4.2, "upper_mark_eV": -1.4}, "As 4s": {"electrons_per_atom": 1.8, "centre_eV": -10.12, "lower_mark_eV": -11.1, "upper_mark_eV": -8.6}, "As 4p": {"electrons_per_atom": 4.7, "centre_eV": -2.08, "lower_mark_eV": -3.7, "upper_mark_eV": -0.8}, "H 1s": {"electrons_per_atom": 1.4, "centre_eV": -4.77, "lower_mark_eV": -5.6, "upper_mark_eV": -1.2}}, "shares_within_0.3_eV_of_the_valence_band_top_percent": {"As 4p": 52, "Pd 4d": 26, "Ba 5d": 15, "H 1s": 1, "the rest": 6}, "shares_within_0.3_eV_of_the_conduction_band_bottom_percent": {"Ba 5d": 78, "As 4p": 6, "Pd 4d": 3, "H 1s": 1, "the rest": 11}, "shares_of_the_highest_filled_state_percent": {"As 4p": 59, "Pd 4d": 26, "Ba 5d": 8, "the rest": 6}, "shares_of_the_lowest_empty_state_percent": {"Ba 5d": 77, "As 4p": 5, "Pd 4d": 2, "As 4s": 1, "H 1s": 1, "the rest": 14}}, "ground_state": {"method": "r²SCAN+rVV10", "program": "our DFT code", "energy_above_hull_meV_per_atom": 15, "magnetic_order": "none"}, "notes_on_the_results": {"notes": ["The highest energy at which Ba 5p holds most of the states is −13.61 eV, and the next band begins 3.15 eV above that.", "The remaining notes are on the crystal's structure and ground state.", "In r²SCAN+rVV10, a gap as narrow as this crystal's is often half the real one, or less."]}, "run_times": {"this_property": ["Our DFT code, r²SCAN+rVV10 single point with density of states, 2 runs (10 atoms, 140 k-points, 756-point k-mesh for the density of states): 45 to 63 s each on 16 vCPUs (Intel Xeon).", "Of these, the runs added for the analysis of the shells (methods run: r²SCAN+rVV10) used 17 vCPU-minutes.", "Of these, the runs added for the analysis of the band edges (methods run: r²SCAN+rVV10) used 12 vCPU-minutes.", "A calculation may also rest on runs that weren't added for it."]}}